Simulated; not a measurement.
{"reaction": "MoCl5(PMe3) → MoCl5 + PMe3", "what": "Loss of PMe3 from pentachloro(trimethylphosphine)molybdenum as a neutral molecule, in the gas", "ligands": {"PMe3": "trimethylphosphine"}, "about": "Each species is calculated as one uncharged molecule in vacuum, in its lowest form found, whatever its form in a real solid, liquid or vapour. Molecules are chosen to fill series, and some have never been made.", "series": ["Loss of PMe3 from MCl5(PMe3) as a neutral molecule, in the gas", "Loss of L from MoCl5L as a neutral molecule, in the gas"], "method": {"program": "The DFT code, in Gaussian basis sets, with all electrons and scalar relativity (X2C).", "structures": "Shapes, conformers and spins were searched with the learned potential OrbMol-v2. The lowest few of each spin were then relaxed in PBE0-D3(BJ), which also gave the harmonic vibrations. That used x2c-TZVPPall on C and H, and the energies' basis on other atoms.", "energies": "Single points on those structures, each with a search for lower electronic states, in x2c-TZVPPall (quadruple zeta from K on) with added diffuse functions, and with no counterpoise correction. Open shells are unrestricted, and so is a singlet where that lowers it. Each species has the spin that is lowest in ωB97M-V, which is the main method. ωB97M(2) is a double hybrid. Its second-order term can fail badly for a partly filled d shell, above all in the first row.", "CCSD(T)": "On restricted Hartree–Fock orbitals, in x2c-TZVPPall, plus MP2's change on going to x2c-QZVPPall with added diffuse functions. Hf to Hg instead have cc-pwCVTZ-PP and cc-pwCVQZ-PP, with core potentials. The valence is correlated, with any shells just under it, and the rest is frozen. It isn't extrapolated to a complete basis.", "thermal_terms": "An ideal gas at 1 bar, of rigid rotors with PBE0-D3(BJ)'s unscaled harmonic vibrations. The entropy of modes under about 100 cm⁻¹ is damped by Grimme's formula. Only one conformer counts, so entropies and free energies of floppy molecules are rough. All the methods share these terms, and the spin–orbit shift.", "charges_and_bond_orders": "Intrinsic charges and spin populations come from the DFT code's own form of intrinsic atomic orbitals, and bond orders are Wiberg–Mayer indices in similar orbitals.", "spin_orbit_coupling": "Its shift is that of self-consistent two-component PBE0, in a triple-zeta basis with spin–orbit core potentials on heavy atoms. A light degenerate radical has its first-order lowering instead, and a free F, Cl or Br atom has its hydride's shift plus that lowering (an atom's from the DFT code's built-in PBE atom)."}, "check_against_measurements": "On 25 measured binding enthalpies of neutral ligands (mostly CO on transition metals, and amines and ethers on group 13), ωB97M-V is off by a mean of 13 kJ/mol (12%), and misses the marks that were set beforehand. Its changes between like molecules are 52% off, and 23 of the 27 clear ones have the right sign. The other methods' mean errors are PBE0-D3(BJ) 14% (a miss), r²SCAN-D4 17% (a miss), ωB97M(2) 27% (a miss), CCSD(T) 9.9% on 18. CCSD(T)'s leaves out 2 cases with a free Cu atom or opposed spins, withheld by a rule made after this check showed that such values can be far off.", "check_of_the_search": "Of 139 random reactions that were searched again, with 2.5 times the effort and other random starts, 0 of 263 species and 2 of 32 saddles came out over 4 kJ/mol lower. The largest fall in a barrier was 41 kJ/mol (13%). The reaction enthalpies moved by a mean of 0.1 kJ/mol (0.04%). That leaves out 1 whose repeat hadn't ended.", "products_less_reactants": {"enthalpy_at_298_K_kJ_per_mol": {"ωB97M-V": 138.7, "PBE0-D3(BJ)": 146.3, "r²SCAN-D4": 133.7, "ωB97M(2)": 145.2, "CCSD(T)": 142.9}, "agreement": "The 5 values agree on its sign. They span 13 kJ/mol, or 9% of ωB97M-V's.", "its_parts_kJ_per_mol": {"ωB97M-V electronic energy": 147.1, "spin–orbit shift": -0.9, "PBE0-D3(BJ) zero-point energy": -6.9, "heating to 298 K": -0.5}, "PBE0-D3(BJ)_entropy_at_298_K_J_per_mol_K": 162, "ωB97M-V_Gibbs_energy_at_1_bar_kJ_per_mol": {"298 K": 90, "500 K": 56, "700 K": 22}, "D3(BJ)_dispersion's_part_of_PBE0's_value_kJ_per_mol": 36.5}, "the_broken_bond_in_PBE0-D3(BJ)": {"ligand": "PMe3", "distances_Å": {"Mo–P": 2.605}, "bond_order": 0.53, "relaxed_force_constant_N_per_m": 108, "ligand's_intrinsic_charge_e": 0.43, "ligand's_Bader_charge_e": 0.35, "electronic_energy_to_part_the_unrelaxed_fragments_kJ_per_mol": 215, "their_relaxation_afterwards_kJ_per_mol": {"the rest": -47, "the ligand": -14}}, "ceilings_on_the_rate": {"method": "A rough ceiling, as no path was searched: the equilibrium constant, times the rate at which the two products would rejoin if every collision of hard spheres 5 Å across did so, and at most kT/h. A barrier to rejoining, a change of spin or the need to line up makes the real rate lower, perhaps by powers of ten. It's the forward rate alone, in the high-pressure limit, so a small molecule at a reactor's pressure can be far slower, and a surface far faster. The rates aren't checked against measurements, and an error of 10 kJ/mol changes one 8-fold at 300 °C. The methods share their entropies, whose error can be tenfold too, and isn't in the spread.", "200 °C": {"log10_of_the_rate_per_s": {"ωB97M-V": 3.0, "PBE0-D3(BJ)": 2.2, "r²SCAN-D4": 3.6, "ωB97M(2)": 2.3, "CCSD(T)": 2.6}, "spread_across_methods_in_powers_of_ten": 1.4, "in_ωB97M-V": {"set_by": "the products' parting", "ΔH_kJ_per_mol": 137, "log10_of_the_prefactor_of_exp(−ΔH/RT)_per_s": 18.1}}, "300 °C": {"log10_of_the_rate_per_s": {"ωB97M-V": 5.7, "PBE0-D3(BJ)": 5.0, "r²SCAN-D4": 6.1, "ωB97M(2)": 5.1, "CCSD(T)": 5.3}, "spread_across_methods_in_powers_of_ten": 1.1, "in_ωB97M-V": {"set_by": "the products' parting", "ΔH_kJ_per_mol": 135, "log10_of_the_prefactor_of_exp(−ΔH/RT)_per_s": 18.0}}, "400 °C": {"log10_of_the_rate_per_s": {"ωB97M-V": 7.6, "PBE0-D3(BJ)": 7.0, "r²SCAN-D4": 7.9, "ωB97M(2)": 7.0, "CCSD(T)": 7.2}, "spread_across_methods_in_powers_of_ten": 1.0, "in_ωB97M-V": {"set_by": "the products' parting", "ΔH_kJ_per_mol": 134, "log10_of_the_prefactor_of_exp(−ΔH/RT)_per_s": 18.0}}}, "species": [{"species": "MoCl5(PMe3)", "name": "pentachloro(trimethylphosphine)molybdenum", "formula": "C3H9Cl5MoP", "spin": "doublet", "⟨S²⟩_in_ωB97M-V": 0.758, "starts_relaxed": {"by the learned potential": 40, "by DFT, until clearly higher": 2}, "in_PBE0-D3(BJ)": {"bonds_to_the_centre": [{"ligand": "Cl", "count": 2, "distances_Å": {"Mo–Cl": 2.308}, "bond_order": 0.84, "relaxed_force_constant_N_per_m": 174, "ligand's_intrinsic_charge_e": -0.33}, {"ligand": "Cl", "count": 1, "distances_Å": {"Mo–Cl": 2.334}, "bond_order": 0.78, "relaxed_force_constant_N_per_m": 146, "ligand's_intrinsic_charge_e": -0.36}, {"ligand": "Cl", "count": 1, "distances_Å": {"Mo–Cl": 2.292}, "bond_order": 0.88, "relaxed_force_constant_N_per_m": 202, "ligand's_intrinsic_charge_e": -0.3}, {"ligand": "Cl", "count": 1, "distances_Å": {"Mo–Cl": 2.246}, "bond_order": 0.95, "relaxed_force_constant_N_per_m": 236, "ligand's_intrinsic_charge_e": -0.24}, {"ligand": "PMe3", "count": 1, "distances_Å": {"Mo–P": 2.605}, "bond_order": 0.53, "relaxed_force_constant_N_per_m": 108, "ligand's_intrinsic_charge_e": 0.43}], "angles_degrees": {"Cl–Mo–Cl": [86, 91, 93, 98, 99, 106, 162, 163], "Cl–Mo–P": [76, 82, 86, 169]}, "centre's_charge_e": {"intrinsic": 1.15, "Bader": 2.05}, "centre's_intrinsic_spin_population": 0.93, "dipole_moment_D": 5.7, "highest_filled_level_eV": -7.08, "orbital_gap_eV": 2.59, "zero_point_energy_kJ_per_mol": 320.0, "entropy_at_298_K_J_per_mol_K": 553, "strongest_harmonic_infrared_bands_[cm⁻¹,km/mol]": [[352, 54], [371, 219], [405, 163], [971, 182], [1310, 44]], "atoms_Å": "Mo 0.000 0.000 0.000; Cl -0.579 0.442 2.191; Cl 1.205 -0.242 -1.955; Cl 0.180 -2.281 0.462; Cl 0.484 2.234 -0.161; Cl -2.065 -0.233 -0.852; C 3.469 -1.353 0.143; P 2.373 -0.234 1.050; C 2.366 -0.891 2.736; C 3.312 1.309 1.173; H 4.395 -1.484 0.704; H 2.975 -2.314 0.012; H 3.686 -0.935 -0.838; H 1.804 -1.824 2.756; H 3.393 -1.069 3.059; H 1.885 -0.179 3.404; H 3.436 1.736 0.178; H 4.290 1.118 1.617; H 2.760 2.021 1.786"}}, {"species": "MoCl5", "name": "molybdenum pentachloride", "formula": "Cl5Mo", "spin": "doublet", "⟨S²⟩_in_ωB97M-V": 0.757, "starts_relaxed": {"by the learned potential": 16, "by DFT, until clearly higher": 6}, "in_PBE0-D3(BJ)": {"bonds_to_the_centre": [{"ligand": "Cl", "count": 2, "distances_Å": {"Mo–Cl": 2.229}, "bond_order": 1.02, "relaxed_force_constant_N_per_m": 234, "ligand's_intrinsic_charge_e": -0.21}, {"ligand": "Cl", "count": 2, "distances_Å": {"Mo–Cl": 2.291}, "bond_order": 0.89, "relaxed_force_constant_N_per_m": 210, "ligand's_intrinsic_charge_e": -0.31}, {"ligand": "Cl", "count": 1, "distances_Å": {"Mo–Cl": 2.205}, "bond_order": 1.07, "relaxed_force_constant_N_per_m": 226, "ligand's_intrinsic_charge_e": -0.17}], "angles_degrees": {"Cl–Mo–Cl": [89, 93, 119, 121, 174]}, "centre's_charge_e": {"intrinsic": 1.2, "Bader": 2.09}, "centre's_intrinsic_spin_population": 0.89, "dipole_moment_D": 0.82, "highest_filled_level_eV": -7.73, "orbital_gap_eV": 2.44, "zero_point_energy_kJ_per_mol": 17.7, "entropy_at_298_K_J_per_mol_K": 401, "strongest_harmonic_infrared_bands_[cm⁻¹,km/mol]": [[151, 13], [180, 4], [396, 198], [429, 148], [452, 115]], "atoms_Å": "Mo 0.000 0.000 0.000; Cl -1.721 0.029 -1.417; Cl -1.262 -1.284 1.418; Cl 0.102 1.559 1.590; Cl 1.571 -1.539 -0.168; Cl 1.106 1.438 -1.401"}}, {"species": "PMe3", "name": "trimethylphosphine", "formula": "C3H9P", "smiles": "CP(C)C", "spin": "singlet"}], "run_times": ["search over shapes, conformers and spins, with the learned potential OrbMol-v2, 3 runs (6 to 19 atoms): 17 to 91 s each on 4 vCPUs (AMD EPYC).", "PBE0-D3(BJ) relaxations and vibrations, in the DFT code (19 atoms): 1,954 s on 8 vCPUs (AMD EPYC).", "single points in four functionals, with PBE0's charges and bond orders, in the DFT code (19 atoms): 362 s on 8 vCPUs (AMD EPYC).", "PBE0-D3(BJ) relaxations and vibrations, in the DFT code, 2 runs (6 to 13 atoms): 23 to 1,957 s each on 4 vCPUs (AMD EPYC).", "single points in four functionals, with PBE0's charges and bond orders, in the DFT code, 2 runs (6 to 13 atoms): 56 to 144 s each on 4 vCPUs (AMD EPYC).", "PBE0 single points without and with spin–orbit coupling, in the DFT code (19 atoms): 137 s on 8 vCPUs (AMD EPYC).", "CCSD(T) in a triple-zeta basis, and MP2 in a quadruple-zeta one, in the DFT code (19 atoms): 272 s on one H200.", "PBE0 single points without and with spin–orbit coupling, in the DFT code, 2 runs (6 to 13 atoms): 5 to 94 s each on 4 vCPUs (AMD EPYC).", "CCSD(T) in a triple-zeta basis, and MP2 in a quadruple-zeta one, in the DFT code, 2 runs (6 to 13 atoms): 18 to 484 s each on 16 vCPUs (AMD EPYC).", "PBE0-D3(BJ) single points of the two unrelaxed fragments, in the DFT code (6 atoms): 14 s on 8 vCPUs (AMD EPYC)."]}